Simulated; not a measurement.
{"step": "Mo(PF3)6* → Mo(PF3)5* + PF3*", "covered_by": "NH*, 12 in the cell, or 6.8 a nm²", "face": "Mo(110)", "about": "Part of a network of reactions for the thermal atomic layer deposition of Mo on itself. The slab was cut from the crystal at rev-vdW-DF2's lattice (a = 3.149 Å), and is 6.7 Å thick, with its lowest 50% of atoms held. In rev-vdW-DF2's tests of this slab with Cl, CO and an adatom, a finer k-mesh than the energies' moved an energy of adsorption by up to 0.03 eV (1.5%), a wider cell (where the site was the same) by 0.02 eV (0.8%), and more held layers by 0.02 eV (0.9%), where the percentages are of those energies' mean size. ", "method": "Plane-wave PAW DFT in our DFT code. rev-vdW-DF2 made the structures and vibrations, from starts that learned potentials proposed, and r²SCAN+rVV10, optB88-vdW and RPBE are single points on those structures. optB88-vdW is close kin to rev-vdW-DF2, so their agreement shows little. RPBE has no dispersion, so it binds large fragments too weakly, to the slab and to each other. A star marks what is adsorbed. Energies are electronic, with no zero-point energy unless they say so. PET-MAD ran with D3 dispersion. The slab is Mo100, with its lowest 50 atoms held, in a cell of 1.75 nm² by 30 Å, with a dipole correction. Its k-mesh is 2×2 shifted for structures and 3×3 for energies, which are extrapolated from a Gaussian smearing of 0.2 eV. Each energy had a search for lower electronic states. rev-vdW-DF2's also tested for a magnet, and the other methods have spin only where it found one. In a bond or a structure the slab's atoms are marked (s) and the layer's (l), and z is from the slab's highest atom under the layer alone. Atoms count as bonded within 1.22 times the sum of their covalent radii plus 0.1 Å, and hollows of different stacking aren't told apart. Wavenumbers are with the slab held still, so by the reduced mass the stretch of a bond to one of its atoms is too low, by up to about half where that atom is much the lighter. The layer is held still too, so the stretch of a heavy atom's bond to one of its light atoms can be several times too low. The layer's copies are spectators, and whatever the equation names is added to them. Every structure has that same count, which stay whole on the slab but are arranged anew, and its energy is taken against the layer alone, as its own search arranged it, which needn't be the lowest way. What is added can squeeze the spectators into the rest of a small cell, which can cost more than on a wide face at this coverage. Only a metal atom that is added, bare or in a complex, may bond to spectators, and not if one of its ligands is their like. Any other bond to one counts as another species, and so as another step. Whether such a layer would form, or last at a process's temperature, isn't tested here. Each reactant and product is at its lowest found, in a cell of its own with the whole layer. But Mo(PF3)6* was sought by landing the free molecule, so a lower form may lie behind a barrier. A path may pass through such a form, and the values still count from the given one.", "the_layer_alone_in_rev-vdW-DF2": {"copies_by_their_bonds": {"N to 3 Mo": 11, "N to 4 Mo": 1}}, "search": "The learned potential PET-MAD began 18 scans and 40 guesses with the bonds half made, tried tops in 64 further arrangements of the spectators, and refined the lowest. DFT tried 4 of its lowest paths, and a lower one may exist. Moves between sites, of the spectators too, are taken to be faster than the step.", "known_errors": ["Against 15 barriers of small molecules on Ru, Rh, Ir and NiAl, derived from measurements (three are those of functionals that match molecular beams, one of them RPBE), the mean absolute error was 0.41 eV (46% of the mean size) in rev-vdW-DF2, 0.50 (55%) in r²SCAN+rVV10, 0.35 (39%) in optB88-vdW and 0.16 (18%) in RPBE. On average rev-vdW-DF2 put the 7 from the gas 0.56 eV (77%) too low, the 5 splittings on the surface 0.29 eV (31%) too low and the 3 recombinations 0.28 eV (22%) too high. In rev-vdW-DF2, 29 differences between them of over 0.2 eV (0.87 on average) were 58% off, and 86% had the right sign. So rev-vdW-DF2 missed our pass mark (0.2 eV and 25%, with differences under 50% off and 85% right in sign). RPBE met it. Trends between faces are barely tested. No measured case had a halogen, a precursor or a large ligand, or was on Mo or a silicide.", "In all 26 whole reactions that were checked against tabulated enthalpies (of metal halides, carbonyls and RuO₄), all four methods put the way from the gaseous precursor to the film too far uphill, by a mean 1.6 to 1.9 eV a molecule (47% to 57% of the mean size). Their spread doesn't show this error, and how it's shared among the steps is unknown.", "That check is of clean faces. Among spectators only two values were checked, water's binding among O on Ru and CO's barrier to burning among O on Rh (with 0.44 of a layer, against the measured 0.5), and the mean absolute error was 0.18 eV (20% of the mean size) in rev-vdW-DF2, 0.33 (37%) in r²SCAN+rVV10, 0.18 (21%) in optB88-vdW and 0.27 (30%) in RPBE. These are too few for a pass.", "A lower arrangement may exist. A fragment that is no step's reactant has seldom had such a start.", "It found one for 1 of the 2 that had none.", "In 14 random cases with no spin in the narrower cells, VASP's r²SCAN+rVV10 gave the saddles' heights over their two ends within 0.008 eV of this program's on average (1.0% of their mean size), and 0.04 eV at worst."], "outcome": "On the lowest proposed path DFT couldn't converge this step's saddle, so the barrier is only an estimate, which may be too high or too low. The top is no stationary point: DFT relaxed it with its reacting coordinates held where PET-MAD's path was highest, and with springs on any other bond within the adsorbate that was about to part. ", "in_rev-vdW-DF2": {"apart": {"Mo(PF3)6*": "it lies clear of the slab"}, "at_the_top": {"bonds_to_the_slab_Å": {"F9–Mo(s)": [2.53]}, "own_bonds_Å": {"Mo1–P3": 2.27, "F2–P3": 1.58, "P3–F4": 1.59, "P3–F5": 1.58, "F6–P7": 1.62, "P7–F8": 1.61, "P7–F9": 1.67, "Mo1–P11": 2.36, "F10–P11": 1.57, "P11–F12": 1.61, "P11–F13": 1.58, "Mo1–P15": 2.34, "F14–P15": 1.6, "P15–F16": 1.58, "P15–F17": 1.6, "Mo1–P19": 2.34, "F18–P19": 1.58, "P19–F20": 1.59, "P19–F21": 1.6, "Mo1–P23": 2.36, "F22–P23": 1.58, "P23–F24": 1.58, "P23–F25": 1.59}, "bader_charge_e": -0.84, "bader_charges_e": {"Mo1": 0.55, "F2": -0.79, "P3": 2.21, "F4": -0.8, "F5": -0.79, "F6": -0.8, "P7": 2.08, "F8": -0.81, "F9": -0.81, "F10": -0.78, "P11": 2.2, "F12": -0.81, "F13": -0.79, "F14": -0.8, "P15": 2.15, "F16": -0.79, "F17": -0.81, "F18": -0.79, "P19": 2.15, "F20": -0.81, "F21": -0.82, "F22": -0.79, "P23": 2.21, "F24": -0.79, "F25": -0.8}, "work_function_eV": {"the_layer_alone": 3.3, "with_it": 4.97}, "wavenumbers_cm-1": "4i 6 15 18 24 27 27 31 38 42 48 51 60 65 73 75 83 90 94 98 102 105 121 149 171 174 179 196 199 202 204 205 208 213 219 224 289 312 314 315 339 343 347 358 360 363 367 368 388 392 399 455 471 474 483 488 507 570 684 733 737 745 756 761 779 785 787 791 797 799 812 819 836 847 876", "to_the_nearest_spectators_Å": ["F21–H(l) 2.32", "F14–H(l) 2.37", "F17–H(l) 2.38"]}}, "notes": ["The clean face's top is no saddle.", "In RPBE the reactant lies above the free molecule at this structure, so barriers and rates from that state mean little there."], "run_times": ["a search for a fragment's layers with the learned potential PET-MAD (158 atoms): 1,638 s on 16 vCPUs (AMD EPYC).", "anneals by molecular dynamics, and relaxations with a learned potential, and not DFT (124 atoms): 31 s on one shared H100.", "relaxations with a learned potential, and not DFT (124 atoms): 2 s on one shared H100.", "rev-vdW-DF2 relaxation of a slab in our DFT code, 4 runs (124 atoms): 150 to 681 s each on 16 vCPUs (AMD EPYC, Intel Xeon).", "rev-vdW-DF2 single point on a slab in our DFT code, with a search for lower electronic states, 2 runs (124 atoms): 298 to 386 s each on 16 vCPUs (AMD EPYC, Intel Xeon).", "a search for a fragment's poses with the learned potential PET-MAD (125 atoms): 867 s on 16 vCPUs (AMD EPYC).", "a search for a step's saddles with the learned potential PET-MAD, 2 runs (125 to 149 atoms): 4,142 to 6,509 s each on 16 vCPUs (AMD EPYC).", "a search for a fragment's poses among spectators with the learned potential PET-MAD (149 atoms): 464 s on 16 vCPUs (AMD EPYC).", "rev-vdW-DF2 search for a saddle and its ends in our DFT code, with the learned potential PET-MAD choosing the steps (149 atoms): 22,179 s on 16 vCPUs (AMD EPYC).", "a run of our DFT code that needed more memory, 2 runs (124 to 149 atoms): 307 to 355 s each on 16 vCPUs (Intel Xeon).", "rev-vdW-DF2 single point on a slab in our DFT code, with a search for lower electronic states, 2 runs (124 to 149 atoms): 316 to 636 s each on 32 vCPUs (AMD EPYC, Intel Xeon).", "r²SCAN+rVV10 single point on a slab in our DFT code, with a search for lower electronic states, 2 runs (124 to 149 atoms): 385 to 910 s each on 16 vCPUs (AMD EPYC, Intel Xeon).", "optB88-vdW single point on a slab in our DFT code, with a search for lower electronic states, 2 runs (124 to 149 atoms): 420 to 459 s each on 16 vCPUs (Intel Xeon).", "RPBE single point on a slab in our DFT code, with a search for lower electronic states, 2 runs (124 to 149 atoms): 121 to 439 s each on 16 vCPUs (AMD EPYC, Intel Xeon).", "rev-vdW-DF2 force constants of an adsorbate by finite differences in our DFT code, 5 runs (149 atoms): 1,101 to 2,491 s each on 16 vCPUs (AMD EPYC, Intel Xeon)."]}